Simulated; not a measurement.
{"formula": "CrTe2", "space_group": "C2/m", "property": "relaxed structure and ground state", "method": {"name": "revPBE", "program": "dft", "in_general": "The crystal is relaxed with density functional theory in a plane-wave PAW code, using revPBE, a GGA functional, with spin. DFT starts from a learned potential's guess (PET-MAD or PET-OMat) where that lies near the starting structure, and from the starting structure too where the guess goes far. A few collinear magnetic orders are tried wherever a moment survives, and the relaxation keeps the starting symmetry unless such an order lowers it. All this is at 0 K, for perfectly ordered crystals, without zero-point energy, spin–orbit coupling, a Hubbard U or long-range dispersion forces.", "caveats": ["The ground state's runs didn't search the filling of the open d or f shell, so a state of lower energy, perhaps with a gap, may have been missed."]}, "caution": "Some of these results are doubtful; see the notes after them.", "values": {"volume_Å3_per_atom": 39.33, "density_g_per_cm3": 4.32, "formation_energy_eV_per_atom": -0.225, "band_gap_eV": 0.0, "magnetic_order": "antiferromagnetic", "net_spin_moment_μB_per_formula_unit": 0.0, "largest_atomic_spin_moment_μB": 2.67}, "structure": {"cell": {"a": 6.107, "b": 3.784, "c": 10.217, "beta": 91.56}, "sites": [["Cr", "2a", 0, 0, 0], ["Te", "4i", 0.3352, 0, 0.8315]], "relaxed_in": "revPBE", "starting_structure": "a calculated one from the Materials Project", "before_relaxation": {"space_group": "P-3m1", "cell": {"a": 3.863, "c": 6.2}, "sites": [["Cr", "1a", 0, 0, 0], ["Te", "2d", "1/3", "2/3", 0.2479]]}}, "notes_on_the_results": {"notes": ["Relaxed CrTe₂: space group C2/m, 3 atoms in the primitive cell, 39.33 Å³ per atom, 4.32 g/cm³", "The crystal began in space group P-3m1 with 3 atoms in the primitive cell, and lost some of that symmetry.", "Neighbours: Cr has 6 Te (2 at 2.71 and 4 at 2.73 Å) [CrTe₆ octahedron, angles 83 to 97°]. Te has 3 Cr (1 at 2.71 and 2 at 2.73 Å). The shortest Cr–Cr distance is 3.59 Å.", "The strongest bonds, judged by their lengths, form layers, and the shortest contact between those is Te–Te at 7.08 Å.", "Formation energy: −0.225 eV per atom, from antiferromagnetic bcc Cr (space group Im-3m) and trigonal Te (space group P3_121).", "Magnetism: antiferromagnetic, with no net moment. Spins are opposed in all of the Cr–Cr pairs at 3.59 Å and in none at 3.78 Å. The moments within atomic spheres, whose radii are about 0.4 of each atom's shortest bond and so grow with it, are Cr ±2.67, Te ±0.03 μB.", "This is the lowest state found from 16 collinear starts. On one structure from earlier in the search, far from the final one, rougher runs with fewer k-points give the states these energies in meV per Cr, by the share of Cr–Cr pairs that are opposed: this order (2/3 at 3.66 Å and all at 10.22 Å), −33; 2/3 at 3.66 Å and none at 10.22 Å, −33; parallel, 0; none at 3.66 Å and all at 10.22 Å, 0.0. With each relaxed and with the full k-points, this state lies 51 meV per Cr below parallel spins.", "A start with parallel spins that is relaxed from this order's structure ends 40 meV per Cr above it. So the larger difference holds a change of structure, and isn't counted as a coupling of the spins.", "Band gap (revPBE): none, so it is a metal. The density of states at the Fermi level, averaged over about 0.1 eV, is 0.40 per eV per atom."], "on_the_method": {"caveats": ["Its layers, chains or molecules are all but unbound in this functional, so its volume probably depends on where the relaxation stopped."]}}, "run_times": {"this_calculation": ["revPBE single point, 18 runs: from 3 s (3 atoms, 144 k-points, spin-polarised) to 11 s (6 atoms, 288 k-points, spin-polarised, light settings) on 4 vCPUs (AMD EPYC), summing to 98 s.", "revPBE single point, 3 runs (12 atoms, 144 k-points, spin-polarised, light settings): 8 to 29 s each on 16 vCPUs, summing to 48 s.", "revPBE relaxation, 2 runs (spin-polarised, 7 steps): 10 s (3 atoms, 576 k-points) and 10 s (6 atoms, 300 k-points) on 4 vCPUs (AMD EPYC).", "revPBE relaxation, 9 runs (spin-polarised): from 6 s (6 atoms, 160 k-points, 2 steps) to 27 s (6 atoms, 160 k-points, 10 steps) on 16 vCPUs (AMD EPYC), summing to 2.4 min.", "revPBE single point with band energies (6 atoms, 405 k-points, bands at 282 k-points, spin-polarised): 17 s on 16 vCPUs (AMD EPYC).", "Together these used 63 vCPU-minutes."]}}